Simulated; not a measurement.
{"formula": "Tl2PuSbSe4", "space_group": "P2/m", "property": "magnetic ground state among collinear orders", "method": {"name": "r²SCAN+rVV10", "program": "dft", "known_error": "On compounds of Ce, Yb and the actinides in our tests, it told rightly whether a magnet has a net moment or is an antiferromagnet in 29 of 41, and gave moments to 30 of 43 that have no magnetic order."}, "notes": ["The moments are spins alone, and a site's is that within a sphere whose radius is about 0.4 of its atom's shortest bond.", "The values with spin–orbit coupling rest on a further run, with no atom moved and the spins started along c. All the others leave it out. A small change in an actinide's spin doesn't show that the coupling matters little.", "A partly filled 5f shell has several states in r²SCAN, and a calculation can end in one that is up to 0.1 eV per atom above the lowest, with another gap and another ranking of the magnetic orders.", "The moments on plutonium are the spins alone, without the orbital moment, which opposes the spin and is usually as large or larger. The real moments on plutonium, and their order, may be quite different, or they may vanish. With five 5f electrons plutonium's real moment is about 1 μB at most, and with six it is zero, so a larger spin here doesn't mean a larger real moment.", "r²SCAN puts the filled 5f levels of plutonium too high and the empty ones too low, so the real gap may be much wider than r²SCAN's.", "The ground state's two gaps alone don't show whether spin–orbit coupling has inverted the bands.", "With spin–orbit coupling a gap in r²SCAN+rVV10 is usually too narrow, unless the bands are inverted, so it needn't be nearer the real one than the gap without."], "caution": "Some of these results are doubtful; see the notes after them.", "values": {"magnetic_order": "antiferromagnetic", "kind_of_order_is_decided_in_this_method": true, "net_moment_μB_per_formula_unit": 0.0, "site_moments_μB": {"Pu": [4.82, -4.82]}, "with_spin_orbit": {"sizes_of_spin_moments_μB": {"Pu": 4.62}}, "without_it_on_the_same_k_points": {"sizes_of_spin_moments_μB": {"Pu": 4.82}}, "list_of_orders": [{"order": "the ground state's order (spins opposed in all of the Pu–Pu pairs at 4.22 Å, all at 7.32 Å and none at 7.92 Å)", "energy_meV_per_magnetic_atom": -5.5}, {"order": "spins opposed in all of the Pu–Pu pairs at 4.22 Å, none at 7.32 Å and all at 7.92 Å", "energy_meV_per_magnetic_atom": -4.8}, {"order": "spins opposed in all of the Pu–Pu pairs at 4.22 Å, all at 7.32 Å and all at 7.92 Å", "energy_meV_per_magnetic_atom": -3.8}, {"order": "spins opposed in all of the Pu–Pu pairs at 4.22 Å, none at 7.32 Å and none at 7.92 Å", "energy_meV_per_magnetic_atom": -3.0}, {"order": "parallel spins", "energy_meV_per_magnetic_atom": 0}]}, "structure": {"cell": {"a": 7.316, "b": 4.225, "c": 7.923, "beta": 107.89}, "sites": [["Tl", "1a", 0, 0, 0], ["Tl", "1e", 0.5, 0.5, 0], ["Pu", "1f", 0, 0.5, 0.5], ["Sb", "1g", 0.5, 0, 0.5], ["Se", "2m", 0.2386, 0, 0.7097], ["Se", "2n", 0.2654, 0.5, 0.2901]], "relaxed_in": "r²SCAN+rVV10", "starting_structure": "a calculated one from the Alexandria database"}, "ground_state": {"method": "r²SCAN+rVV10", "program": "dft", "energy_above_hull_meV_per_atom": 6}, "notes_on_the_results": {"notes": ["By their coarse meshes of k-points, the list's energies can be several meV off.", "Spins are opposed in all of the Pu–Pu pairs at 4.23 Å. The spins form alternating (110) layers, 3.6 Å apart.", "This is the lowest state found from eight collinear starts. The list's distances and energies, per Pu, are from rougher runs with fewer k-points, on the structure relaxed from parallel spins. With the two compared states relaxed and with the full k-points, this state lies 4.2 meV per Pu below parallel spins. The list leaves out further states, from −2.0 up."]}}